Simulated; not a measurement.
{"formula": "Nb6RhIr", "space_group": "Pm-3", "property": "Bader charges", "method": {"name": "r²SCAN, with Bader's analysis of the density", "program": "our DFT code", "known_error": "In our tests on over 100 crystals, our DFT code's and VASP's mean charges of an element differed by 0.01 e in the median, and by about 0.3 e at most, in perchlorates, where our DFT code's match a calculation with all the electrons."}, "notes": ["A Bader charge is not an oxidation state: in a salt it's usually smaller, and in an alloy it also counts how the atoms share the space.", "Our own script averages the atoms' charges, and gives any maximum of the density on a bond between two like atoms of a non-metal or metalloid to those atoms.", "Electrons between the atoms, as in an electride, count as an atom's unless the density has a maximum there.", "The values leave out spin–orbit coupling."], "values": {"mean_charges_e": {"Nb": 0.68, "Rh": -1.81, "Ir": -2.28}, "mean_basin_volumes_Å3": {"Nb": 15.2, "Rh": 21.4, "Ir": 23.9}}, "structure": {"cell": {"a": 5.149}, "sites": [["Nb", "6f", 0.2504, 0, 0.5], ["Rh", "1a", 0, 0, 0], ["Ir", "1b", 0.5, 0.5, 0.5]], "relaxed_in": "r²SCAN", "starting_structure": "a calculated one from the Open Quantum Materials Database"}, "ground_state": {"method": "r²SCAN", "program": "our DFT code", "energy_above_hull_meV_per_atom": 0, "magnetic_order": "none"}, "run_times": {"this_property": ["Our DFT code, r²SCAN single point with Bader charges (8 atoms, 686 k-points): 21 s on 4 vCPUs (AMD EPYC)."]}}